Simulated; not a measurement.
{"formula": "Bi4TaO8Cl", "space_group": "P4/mmm", "property": "effective masses", "method": {"name": "r²SCAN without spin–orbit coupling or phonons, as the bare bands' conductivity masses, averaged over each edge's carriers at 300 K", "program": "The DFT code and BoltzTraP2 26.3.1", "known_error": "Without spin–orbit coupling, masses in compounds of Tl, Pb, Bi, Po or At can be far off, and in our tests on two lead chalcogenides were about four times the measured ones or more."}, "notes": ["A carrier's mass is the harmonic mean over directions.", "The distance to the next band is the least at one k-point, among the states within 0.1 eV of the edge.", "Spin–orbit coupling on its heavy atoms can change the masses markedly.", "Values are capped at 50 mₑ. A heavier mass is only rough, and the interpolation's noise can make it far too light.", "The remaining notes are on the crystal's structure and ground state.", "A real form can lie above another if it is made at high pressure or temperature. DFT can also misrank two forms, as r²SCAN puts rutile above anatase, and hcp Co above bcc.", "The gap in r²SCAN is typically 20 to 30% too narrow, by our tests.", "With spin–orbit coupling a gap in r²SCAN is usually too narrow, so it needn't be nearer the real one than the gap without."], "caution": "Some of these results are doubtful; see the notes after them.", "structure": {"cell": {"a": 3.876, "c": 14.092}, "sites": [["Bi", "2g", 0, 0, 0.3587], ["Bi", "2h", 0.5, 0.5, 0.1819], ["Ta", "1a", 0, 0, 0], ["O", "2f", 0, 0.5, 0], ["O", "2g", 0, 0, 0.1417], ["O", "4i", 0, 0.5, 0.2827], ["Cl", "1d", 0.5, 0.5, 0.5]], "relaxed_in": "r²SCAN", "starting_structure": "a calculated one from the Materials Project"}, "values": {"electron_mass_mₑ": 0.33, "electron_masses_by_direction_mₑ": {"in the ab plane": 0.3, "along c": 0.41}, "electron_density_of_states_mass_mₑ": 0.32, "effective_density_of_conduction_states_at_300_K_per_cm3": 4.5e+18, "conduction_bottom_at": "Γ", "distance_to_the_next_conduction_band_eV": 0.6, "hole_mass_mₑ": 1.8, "hole_masses_by_direction_mₑ": {"in the ab plane": 1.2, "along c": "over 50"}, "hole_density_of_states_mass_mₑ": 2.7, "effective_density_of_valence_states_at_300_K_per_cm3": 1.1e+20, "valence_top_at": "A", "distance_to_the_next_valence_band_eV": 0.34}, "ground_state": {"method": "r²SCAN", "program": "dft", "energy_above_hull_meV_per_atom": 68, "magnetic_order": "none"}, "notes_on_the_results": {"notes": ["Holes, whose edge lies at A: 1.17 mₑ in the ab plane and 230 along c, with a harmonic mean of 1.76. Their density-of-states mass, with all bands and valleys, is 2.70 mₑ. At the edge's own wavevector, the next band lies 0.56 eV lower. Among the states within 0.1 eV of the edge, that vertical distance falls to about 0.34 eV.", "HSE06 puts the valence top at X, so the holes' masses may differ from these.", "With spin–orbit coupling the valence top is at M, so the holes' masses may differ from these.", "The remaining notes are on the crystal's structure and ground state.", "The crystal lies 68 meV per atom above another structure of this formula, one from the Materials Project in space group Pbcn."]}, "run_times": {"this_property": ["r²SCAN single point with band energies, 3 runs (14 atoms, 50 k-points): from 7 s (bands at 1 k-point) to 15 s (bands at 46 k-points) on 4 vCPUs (AMD EPYC), summing to 32 s.", "r²SCAN single point with band energies, 4 runs (14 atoms, 50 k-points): from 11 s (bands at 163 k-points) to 19 s (bands at 320 k-points) on 16 vCPUs (AMD EPYC), summing to 57 s.", "BoltzTraP2, band interpolation and Boltzmann transport (14 atoms, 4 bands, 445 irreducible k-points): 12 s on 4 vCPUs (AMD EPYC).", "Together these used 18 vCPU-minutes."]}}